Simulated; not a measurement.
{"formula": "TlPt2Se3", "space_group": "P-3m1", "property": "point defect", "of": {"defect": "S on Se's site"}, "method": {"name": "HSE06 supercell at one k-point, with the atoms held where r²SCAN left them after a search in PBEsol, and corrected for its size", "program": "VASP 6.6.1, with our DFT code for the band gap and the permittivities, and pydefect 0.10.1 for the correction"}, "notes": ["Charges from +2 to −2 were calculated, in a supercell of 48 atoms whose images lie 9.6 Å apart. There, at one mean-value k-point, away from Γ, VASP relaxed 15 defect structures with PBEsol, and then, with r²SCAN, the best at each charge that the defect held. A relaxation stops, often at its first step in the second functional, once it is predicted to gain under 4 meV more in the first or 8 meV in the second, and that gain is counted. One that runs out of steps may have up to 50 meV left. The size correction (after Kumagai and Oba) uses a static permittivity of 18 to 20 by axis.", "An electron that might trap itself beside it wasn't sought. Only the nearest neighbours are listed, so longer bonds may be left out."], "caution": "The crystal's structure or ground state is in some doubt; see the notes after the results.", "structure": {"cell": {"a": 7.465, "c": 6.019}, "sites": [["Tl", "2d", "1/3", "2/3", 0.3448], ["Pt", "1a", 0, 0, 0], ["Pt", "3e", 0.5, 0, 0], ["Se", "6i", 0.1695, 0.8305, 0.7916]], "relaxed_in": "r²SCAN", "starting_structure": "a calculated one from the Materials Project"}, "values": {"host_band_gap_eV": 0.99, "stable_charges": [0], "transition_levels": []}, "ground_state": {"method": "r²SCAN", "program": "our DFT code", "energy_above_hull_meV_per_atom": 0, "magnetic_order": "none"}, "notes_on_the_results": {"notes": ["VASP then ran HSE06 on one of the defect's structures and on the perfect cell, with the atoms held. Those are the states that were stable in r²SCAN or might become so, and the hybrid hasn't tested any other charge. The valence-band top is the perfect cell's highest level, moved by r²SCAN's step from its k-point to the true top, and the gap of 1.0 eV is HSE06's by our DFT code. These values leave out spin–orbit coupling, which narrows the ground state's gap by 0.03 eV.", "The defect is neutral at every Fermi level, with no level found in the gap. No positive state was found to be stable in the gap. No negative state was found to be stable in the gap.", "Counting from the valence-band top, the study from r²SCAN's energies, in the same gap, has no level in the gap.", "At a charge of 0, it has 3 Pt at 2.36 to 2.42 Å, where Se had 3 Pt at 2.48 to 2.53 Å.", "The remaining notes are on the crystal's structure and ground state.", "Without spin–orbit coupling, a narrow gap in r²SCAN of a compound of Sb, Te, Hg or Tl can be too wide as well as too narrow."], "on_the_method": {"known_error": "This sort of defect wasn't checked systematically, but donors' levels deeper than 0.1 eV were 0.3 eV from measured ones on average, and anion vacancies' 0.5 eV."}}, "run_times": {"this_property": ["Our DFT code, r²SCAN single point, 2 runs (12 atoms): 5 s (36 k-points) and 16 s (150 k-points) on 4 vCPUs.", "Our DFT code, HSE06 single point with band energies (12 atoms, 80 k-points, bands at 7 k-points): 3.2 min on 16 vCPUs (AMD EPYC).", "Our DFT code, HSE06 single point (12 atoms, 80 k-points): 78 s on 16 vCPUs (AMD EPYC).", "Our DFT code, r²SCAN single point with band energies (12 atoms, 80 k-points, bands at 4 k-points): 11 s on 4 vCPUs (AMD EPYC).", "Our DFT code, r²SCAN DFPT Γ-point phonons, permittivity and Born charges with their ground state (12 atoms, 5×5×5 k-mesh, 175-point k-mesh for the density and further k-points of its own for the field's response): 99 s on 16 vCPUs (AMD EPYC).", "pydefect, finite-size charge corrections, 12 runs: 2 to 3 s each on 4 vCPUs (Intel Xeon), summing to 32 s.", "Its runs, timed or not, include those on the perfect crystal, and the semilocal search for the defect's structures."]}}